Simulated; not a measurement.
{"formula": "ZrV2", "space_group": "Fd-3m", "property": "sound speeds, the Debye temperature, and rough estimates of the thermal conductivity", "method": {"name": "Christoffel's equation for sound, starting from the crystal as relaxed in PBEsol", "program": "dft", "run_in": "PBEsol", "by_quantity": ["Debye temperature, longitudinal speed of sound, transverse speed of sound: PBEsol, from the elastic constants"], "in_general": "The elastic constants, from strained cells in the ground state's own method, give the speeds and the Debye temperature. Cahill's model gives the conductivity of a glass, and Slack's formula a rough one for the crystal, with no scattering calculated and the anharmonicity guessed from Poisson's ratio. In our test on 51 measured crystals, with r²SCAN's elastic constants, Slack's was typically off by a factor of 2.6, either way. The ground state's own program gives the stresses. Our own scripts fit the elastic constants to them, and apply the published formulas."}, "structure": {"origin_choice": 2, "cell": {"a": 7.255}, "sites": [["Zr", "8a", 0.125, 0.125, 0.125], ["V", "16d", 0.5, 0.5, 0.5]], "relaxed_in": "PBEsol", "starting_structure": "a measured one from the Crystallography Open Database"}, "values": {"longitudinal_sound_speed_of_a_polycrystal_in_km/s": 5.02, "shear_sound_speed_of_a_polycrystal_in_km/s": 1.39, "Debye_mean_of_the_sound_speeds_in_km/s": 1.58, "highest_sound_speed_in_any_direction_in_km/s": 5.14, "lowest_sound_speed_in_any_direction_in_km/s": 1.22, "acoustic_impedance_of_a_polycrystal_in_MRayl": 33.7, "Debye_temperature_from_the_elastic_constants_in_K": 187, "least_lattice_thermal_conductivity_at_300_K_by_Cahill's_model_in_W/(m_K)": 0.62, "lattice_thermal_conductivity_at_300_K_by_Slack's_formula_in_W/(m_K)": null}, "notes_on_the_results": {"notes": ["Sound, from the elastic constants by the DFT code's PBEsol: in a polycrystal 5.02 km/s lengthwise and 1.39 in shear, from a bulk modulus of 152 GPa, a shear modulus of 13.0 GPa and a density of 6.72 g/cm³. Its acoustic impedance is 33.7 MRayl.", "The three waves' speeds in km/s are 5.14, 1.22 and 1.22 along a. Over all directions they range from 1.22 to 5.14.", "Debye temperature: 187 K, from a mean speed of 1.58 km/s, which is over the single crystal's directions and weights the slowest waves most.", "Cahill's model gives 0.62 W/(m K) at 300 K for the conductivity that its lattice would have as a glass, which is roughly the least that it could have.", "In PBEsol it is a metal, whose electrons carry and scatter heat, so Slack's estimate is left out."]}, "run_times": {"this_calculation": ["PBEsol relaxation in a fixed cell for the elastic constants, 2 runs (6 atoms, 13×13×13 k-mesh, 3 steps): 11 s each on 16 vCPUs (AMD EPYC)."]}}